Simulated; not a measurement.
{"formula": "MgZr2Ag", "space_group": "P4mm", "property": "surface energy and work function", "of": {"face": "(1 0 1)", "terminations": ["half a plane of Zr, with Ag at 0.76 Å beneath it as cut", "half a plane of Zr, with Zr at 0.72 Å and Mg at 1.34 Å beneath it as cut"]}, "method": {"name": "r²SCAN on a slab", "program": "dft", "known_error": "In our r²SCAN tests, work functions were 0.2 eV too low on average and up to 0.7 (37 faces of 16 crystals), and five elements' mean surface energies within 21% of measurement; compounds' are untested."}, "notes": ["The surface stress is rough: in our test on one face of a metal, it went from 0.8 to 1.9 N/m with the mesh and the thickness.", "The cut leaves half of one plane on each side, and a face that ends in a whole plane can have very different values.", "The cut breaks 14.0 Zr–Zr (3.13 to 3.20 Å), 7.0 Mg–Ag (2.83 Å), 7.0 Mg–Zr (3.30 Å), 7.0 Zr–Ag (3.04 Å), 3.5 Ag–Ag (3.20 Å) and 3.5 Mg–Mg (3.20 Å) bonds per nm², for the two new faces together.", "The slab's two sides differ, so its energy and stress are their means, and any pair of numbers is in the order of the terminations.", "The slab is bare and stoichiometric. A learned potential (PET-OMat) chose its cut and starting positions, from which r²SCAN relaxed it, with its middle held. A reconstruction may have been missed, and no other thickness was tried."], "structure": {"cell": {"a": 3.196, "c": 8.319}, "sites": [["Mg", "1a", 0, 0, 0], ["Zr", "1a", 0, 0, 0.4507], ["Zr", "1b", 0.5, 0.5, 0.7106], ["Ag", "1b", 0.5, 0.5, 0.2055]], "relaxed_in": "r²SCAN", "starting_structure": "a calculated one from the Alexandria database", "slab": {"atoms": 40, "thickness_A": 14.9, "surface_cell": {"a": 3.2, "b": 17.82, "gamma": 90.0}}}, "values": {"mean_surface_energy_J_per_m2": 1.57, "work_function_eV": [3.67, 3.5], "mean_tensile_surface_stress_averaged_over_directions_N_per_m": 1.7, "outer_atoms_move_out_from_slab_middle_A": [{"Zr": -0.21}, {"Zr": -0.17}]}, "ground_state": {"method": "r²SCAN", "program": "dft", "energy_above_hull_meV_per_atom": 8, "magnetic_order": "none"}, "notes_on_the_results": {"notes": ["Another cut of this face gives 1.57 J/m², as the mean of its two sides."]}, "run_times": {"this_property": ["The learned potential PET-OMat, first guess at the structure, which DFT may not use (4 atoms): 10 s on 4 vCPUs (Intel Xeon).", "The learned potential PET-OMat, screening and relaxations of candidate slabs, 3 runs (at most 112 atoms): from 41 s (1 face) to 1.8 min (14 faces) on 16 vCPUs, summing to 3.3 min.", "r²SCAN relaxation in a fixed cell (8 atoms, 144 k-points, cell with vacuum, 4 steps): 47 s on 4 vCPUs (Intel Xeon Platinum 8175M).", "r²SCAN relaxation in a fixed cell, 4 runs (cell with vacuum): from 36 s (20 atoms, 60 k-points, 6 steps) to 1.8 min (40 atoms, 36 k-points, 6 steps) on 16 vCPUs (AMD EPYC), summing to 4.3 min.", "r²SCAN single point, 5 runs: from 21 s (8 atoms, 289 k-points, cell with vacuum) to 50 s (8 atoms, 1,428 k-points) on 4 vCPUs, summing to 2.8 min.", "r²SCAN single point, 5 runs: from 23 s (8 atoms, 1,496 k-points) to 1.8 min (40 atoms, 68 k-points, cell with vacuum) on 16 vCPUs, summing to 5.2 min.", "Together these used 3.7 vCPU-hours.", "These runs were for 5 cuts of its faces together."]}}